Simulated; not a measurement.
{"formula": "Cu2Ga2SeS3", "space_group": "C2", "property": "point defect", "of": {"defect": "Mg on Ga's site"}, "method": {"name": "r²SCAN supercell at one k-point, searched from several starting structures in PBEsol, corrected for its size, and set against HSE06's band edges", "program": "VASP 6.6.1, with our DFT code for the band edges and the permittivity, and pydefect 0.10.1 for the correction", "known_error": "Twenty-four acceptors' levels were 0.26 eV from measured ones on average, and mostly too deep; formation energies were 0.5 eV off for Schottky and Frenkel pairs, nearly all in halides, and a like calculation of neutral oxygen vacancies was 0.8 eV off."}, "notes": ["Charges from +1 to −1 were calculated, in a supercell of 48 atoms whose images lie 10.0 Å apart. There, at one mean-value k-point, away from Γ, VASP relaxed eight defect structures with PBEsol, and then, with r²SCAN, the best at each charge that the defect held. A relaxation stops, often at its first step in the second functional, once it is predicted to gain under 4 meV more in the first or 8 meV in the second, and that gain is counted. One that runs out of steps may have up to 50 meV left. The size correction (after Kumagai and Oba) uses a static permittivity of 9.9 to 10.7 by axis.", "Only the nearest neighbours are listed, so longer bonds may be left out.", "The remaining notes are on the crystal's structure and ground state.", "r²SCAN puts Cu's and Ag's filled d levels too high, so such a compound's gap is typically 0.6 to 1.1 eV too narrow, and can close."], "values": {"host_band_gap_eV": 1.93, "stable_charges": [0, -1], "transition_levels": [{"charges": "0/-1", "above_valence_band_eV": 0.07, "below_conduction_band_eV": 1.86, "kind": "shallow acceptor"}], "formation_energy_with_fermi_level_at_valence_band_top_eV": {"0": 1.0, "-1": 1.06}, "formation_energy_with_fermi_level_in_mid_gap_eV": 0.1, "growth_for_these_energies": {"favours_the_defect": "most", "chemical_potentials_from_elements_at_0_K_eV": {"Mg": -2.6, "Ga": -1.34}, "in_equilibrium_with": ["solid CuGaS₂ from the Materials Project", "solid CuGaSe₂ from the Materials Project", "solid MgS from the Materials Project", "solid Cu₂GaSe₃ from OQMD"]}}, "structure": {"cell": {"a": 11.926, "b": 5.38, "c": 5.397, "beta": 116.67}, "sites": [["Cu", "4c", 0.1324, 0, 0.8679], ["Ga", "4c", 0.1267, 0.4804, 0.3825], ["Se", "2a", 0, 0.7444, 0], ["S", "2b", 0, 0.2353, 0.5], ["S", "4c", 0.2498, 0.2355, 0.2522]], "relaxed_in": "r²SCAN", "starting_structure": "a calculated one from the Open Quantum Materials Database"}, "ground_state": {"method": "r²SCAN", "program": "our DFT code", "energy_above_hull_meV_per_atom": 5, "magnetic_order": "none"}, "notes_on_the_results": {"notes": ["Aligned by the mean electrostatic potential, HSE06's valence-band top lies 0.67 eV below r²SCAN's, and its conduction-band bottom 0.19 eV above r²SCAN's, whose gap is 1.07 eV with the supercell's settings. Unless it is said below, a deep level stays put while those edges move, so its depth changes by that edge's shift.", "The level (0/−1) is shallow: no deeper state of its hole was found by a search that began in PBEsol, and a hydrogen-like model with a calculated band mass of 0.53 free-electron masses binds it by roughly 0.069 eV.", "At a charge of −1, it has 3 S at 2.39 Å and 1 Se at 2.50 Å, where Ga had 3 S at 2.30 Å and 1 Se at 2.40 Å.", "These energies put the crystal 5 meV per atom above its competing phases of other formulas, which is within the functional's error, so it is taken as level with them, which narrows the chemical potentials' range or fixes them.", "With the Fermi level less than 0.87 eV below the conduction-band bottom its energy is below zero, so it would form until it had pushed the Fermi level back."]}, "run_times": {"this_property": ["Our DFT code, r²SCAN single point (8 atoms, 60 k-points): 6 s on 4 vCPUs (AMD EPYC).", "Our DFT code, HSE06 single point (8 atoms, 5×5×5 k-mesh): 72 s on 16 vCPUs (AMD EPYC).", "Our DFT code, r²SCAN single point with band energies (8 atoms, 128 k-points, bands at 4 k-points): 9 s on 4 vCPUs (AMD EPYC).", "Our DFT code, r²SCAN DFPT Γ-point phonons, permittivity and Born charges with their ground state (8 atoms, 128 k-points, 432-point k-mesh for the density and further k-points of its own for the field's response): 2.0 min on 16 vCPUs (AMD EPYC).", "pydefect, finite-size charge corrections, 7 runs: 2 s each on 4 vCPUs (AMD EPYC), summing to 14 s.", "Its runs, timed or not, include those on the perfect crystal, and any on an element, but not those behind its hull of competing phases."]}}